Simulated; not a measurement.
{"material": "Cu₃Au(111) on LaInO₃(100) (orthorhombic perovskite structure)", "family": "metal films on oxides and halides", "design": {"metal": "Cu3Au(111)", "substrate": "LaInO3(100)"}, "interface": "Cu₃Au(111) on LaInO₃(100) (orthorhombic perovskite structure)", "metal_structure": "L1₂", "model": "A clean film on a clean face, at 0 K. It is strained to a common cell with at least six of its atoms to a layer, and never to a smaller one or a multiple of that, even where the two lattices match, so it usually meets the face at many different sites. The work of adhesion is the work to part them, or twice the metal's surface energy if that is less. The contact angle follows from it by the Young–Dupré equation.", "method": "r²SCAN+rVV10 with PAW at 450 eV, in the DFT code. The learned potential PET-MAD searched for the face's reconstruction and the film's placing, and DFT relaxed the lowest that it found, with the ceramic's lower half held and the film's outer layers rigid. There is no dipole correction. Each material's crystal and surface energy, and an insulator's band edges, were calculated once beforehand, and aren't among this design's timed runs.", "check_against_measurements": {"summary": "The work of adhesion was compared with published wetting, mostly read at second hand (Harding 1970, Ogino 1973, Li 1992, Gladkikh 2015, and others). Nearly all is of liquid drops, whose works were divided by 0.78, the median ratio of the liquids' measured tensions to the calculated surface energies. On 46 pairs, changes were 0.73 J/m² off, against 0.84 for predicting none, but changes of substrate alone were no better than predicting none, and Fe, Co and Ni on silica came out about 1 J/m² too low. So the least change is supported only for a change of metal. A single contact angle, fitted to all pairs, does better, at 0.60. Pairs that reacted in the laboratory were left out, though some are allowed here, such as Ti on MgO. The angle was not scored, and the height and the barrier are unchecked. Three pairs that were found later, on Y₂O₃ and BaTiO₃, were missed by 0.4 to 0.6 J/m², and leave those figures nearly as they are. Only 16 of the listed crystals were compared, so the rest are unchecked, as are films of Sb, Bi and compounds.", "properties": {"work of adhesion": {"bar": "missed, with an error in a change of 0.73 J/m² where at most 0.45 was allowed, and 73% of signs right where 80% were needed", "least_change_taken_as_resolved": "0.8 J/m²"}}, "failed": {"a work of adhesion's change between two substrates": "an error in a change of 0.68 J/m², against a bar of 0.45 and 0.60 for predicting no change"}}, "warnings": ["To fit the cell, the film is strained by over 7% in one direction, far more than a thick film would hold. The work to part is that strained film's, while the metal's surface energy, which sets the contact angle and caps the work of adhesion, is the unstrained one.", "The film is perfectly ordered, and none of its elements is let gather at a face. Its contact angle is only formal."], "work_of_adhesion_J_per_m2": 1.3, "work_to_part_J_per_m2": 1.3, "work_to_part_before_sides_relax_J_per_m2": 1.57, "work_to_part_by_PET_MAD_J_per_m2": 0.88, "given_back_as_sides_relax_J_per_m2": {"film": 0.1, "ceramic": 0.17}, "contact_angle_degrees": 102, "metal_surface_energy_J_per_m2": 1.63, "ceramic_surface_energy_mean_of_both_faces_J_per_m2": 1.37, "first_layer_above_highest_ceramic_atom_angstrom": 2.05, "first_layer_to_nearest_ceramic_atom": {"Au–O": {"least_angstrom": 3.16, "mean_angstrom": 3.17, "film_atoms": 2, "film_atoms_near_the_least": 2, "near_means_within_angstrom": 0.35}, "Au–La": {"least_angstrom": 3.43, "mean_angstrom": 3.52, "film_atoms": 2, "film_atoms_near_the_least": 2, "near_means_within_angstrom": 0.35}, "Au–In": {"least_angstrom": 3.59, "mean_angstrom": 3.92, "film_atoms": 2, "film_atoms_near_the_least": 1, "near_means_within_angstrom": 0.35}, "Cu–O": {"least_angstrom": 1.92, "mean_angstrom": 2.88, "film_atoms": 6, "film_atoms_near_the_least": 2, "near_means_within_angstrom": 0.35}, "Cu–La": {"least_angstrom": 3.15, "mean_angstrom": 3.69, "film_atoms": 6, "film_atoms_near_the_least": 2, "near_means_within_angstrom": 0.35}, "Cu–In": {"least_angstrom": 2.98, "mean_angstrom": 3.47, "film_atoms": 6, "film_atoms_near_the_least": 2, "near_means_within_angstrom": 0.35}}, "in_the_top_angstrom_of_a_cell_of_the_bare_face": "3 O, 1 La and 2 In", "area_angstrom2": 47.0, "film_principal_strains": [0.088, -0.097], "angle_as_laid_between_film_shortest_in_plane_bond_and_face_shortest_repeat_degrees": 0.0, "k_mesh": [5, 3, 1], "electron_barrier_with_HSE06_edges_eV": 1.79, "ceramic_HSE06_gap_on_its_mesh_eV": 4.39, "barrier_range_over_the_middle_atoms_eV": 0.22, "barrier_definition": "The bulk's HSE06 conduction edge, lined up on the electrostatic potential at the slab's middle atoms, less the slab's r²SCAN+rVV10 Fermi level. The range is the span of those atoms' line-ups. That span is between single sites of a thin, relaxed slab, and isn't the mean's error. In 173 test designs the innermost atoms alone moved the mean by at most about 0.25 eV.", "bulk_HSE06_and_r2SCAN_edges_seconds_on_16_CPUs": 162, "crystals": ["LaInO₃ is indexed in Pnma, with a = 5.934 Å, b = 8.219 Å, c = 5.718 Å, as DFT relaxed it. It started from the Crystallography Open Database's entry 2013696, which PET-MAD relaxed first.", "Cu₃Au is indexed in Pm-3m, with a = 3.716 Å, as DFT relaxed it. It started from the Crystallography Open Database's entry 9013496, which PET-MAD relaxed first."], "structure_relaxed_by_PET_MAD": {"cell_angstrom": [[0.0, 5.718, 0.0], [-8.219, 0.0, 0.0], [0.0, 0.0, 30.249]], "elements": ["O", "O", "La", "O", "In", "In", "O", "La", "O", "O", "O", "O", "La", "O", "In", "In", "O", "La", "O", "O", "O", "O", "La", "O", "In", "In", "O", "La", "O", "O", "O", "O", "La", "O", "In", "In", "O", "La", "O", "O", "Cu", "Cu", "Cu", "Cu", "Cu", "Cu", "Au", "Au", "Cu", "Cu", "Cu", "Cu", "Cu", "Cu", "Au", "Au", "Cu", "Cu", "Cu", "Cu", "Cu", "Cu", "Au", "Au", "Cu", "Cu", "Cu", "Cu", "Cu", "Cu", "Au", "Au"], "positions_angstrom": [[-4.254, 1.949, 5.5], [-8.079, 1.949, 5.5], [-2.056, 2.728, 6.146], [-6.166, 5.07, 6.036], [-8.105, 0.088, 6.436], [-4.227, 0.088, 6.436], [-2.057, 0.398, 6.503], [-6.167, 2.8, 6.546], [-3.632, 4.03, 7.494], [-0.48, 4.03, 7.493], [-4.57, 1.062, 8.282], [-7.757, 1.064, 8.28], [-2.056, 5.594, 8.975], [-6.165, 3.534, 9.017], [-8.184, 2.884, 9.302], [-4.146, 2.883, 9.303], [-2.055, 2.26, 9.425], [-6.165, 0.092, 9.75], [-3.622, 4.599, 10.513], [-0.487, 4.599, 10.513], [-4.586, 1.764, 11.146], [-7.748, 1.767, 11.15], [-2.045, 2.966, 11.959], [-6.162, 5.108, 12.133], [-0.01, 0.017, 12.321], [-4.093, 0.021, 12.315], [-2.05, 0.655, 12.555], [-6.167, 2.758, 12.674], [-3.63, 3.975, 13.443], [-0.46, 3.971, 13.463], [-4.595, 1.164, 14.133], [-7.72, 1.163, 14.138], [-2.038, 5.66, 14.944], [-6.151, 3.41, 15.03], [-0.046, 2.891, 15.342], [-4.04, 2.903, 15.302], [-2.051, 2.244, 15.361], [-6.154, 5.693, 15.53], [-3.888, 4.827, 16.204], [-0.187, 4.831, 16.219], [-4.059, 7.732, 18.16], [-8.16, 4.915, 18.142], [-5.973, 6.301, 18.579], [-10.061, 3.32, 18.53], [-4.002, 4.786, 18.136], [-8.086, 7.578, 18.078], [-6.142, 3.353, 18.245], [-10.244, 6.359, 18.347], [-5.86, 4.724, 20.489], [-9.961, 7.611, 20.579], [-7.979, 3.404, 20.271], [-3.87, 6.242, 20.328], [-5.849, 7.805, 20.558], [-9.942, 4.905, 20.493], [-7.842, 6.258, 20.42], [-3.73, 3.427, 20.401], [-7.376, 7.695, 22.604], [-11.485, 4.836, 22.604], [-5.321, 3.407, 22.604], [-9.43, 6.266, 22.604], [-7.376, 4.836, 22.604], [-11.485, 7.695, 22.604], [-5.321, 6.266, 22.604], [-9.43, 3.407, 22.604], [-4.636, 7.695, 24.749], [-8.746, 4.836, 24.749], [-6.691, 6.266, 24.749], [-10.8, 3.407, 24.749], [-4.636, 4.836, 24.749], [-8.746, 7.695, 24.749], [-6.691, 3.407, 24.749], [-10.8, 6.266, 24.749]]}, "structure_relaxed_by_DFT": {"cell_angstrom": [[0.0, 5.718, 0.0], [-8.219, 0.0, 0.0], [0.0, 0.0, 30.249]], "elements": ["O", "O", "La", "O", "In", "In", "O", "La", "O", "O", "O", "O", "La", "O", "In", "In", "O", "La", "O", "O", "O", "O", "La", "O", "In", "In", "O", "La", "O", "O", "O", "O", "La", "O", "In", "In", "O", "La", "O", "O", "Cu", "Cu", "Cu", "Cu", "Cu", "Cu", "Au", "Au", "Cu", "Cu", "Cu", "Cu", "Cu", "Cu", "Au", "Au", "Cu", "Cu", "Cu", "Cu", "Cu", "Cu", "Au", "Au", "Cu", "Cu", "Cu", "Cu", "Cu", "Cu", "Au", "Au"], "positions_angstrom": [[-4.254, 1.949, 5.5], [-8.079, 1.949, 5.5], [-2.056, 2.728, 6.146], [-6.166, 5.07, 6.036], [-8.105, 0.088, 6.436], [-4.227, 0.088, 6.436], [-2.057, 0.398, 6.503], [-6.167, 2.8, 6.546], [-3.632, 4.03, 7.494], [-0.48, 4.03, 7.493], [-4.57, 1.062, 8.282], [-7.757, 1.064, 8.28], [-2.056, 5.594, 8.975], [-6.165, 3.534, 9.017], [-8.184, 2.884, 9.302], [-4.146, 2.883, 9.303], [-2.055, 2.26, 9.425], [-6.165, 0.092, 9.75], [-3.622, 4.599, 10.513], [-0.487, 4.599, 10.513], [-4.577, 1.766, 11.145], [-7.75, 1.766, 11.146], [-2.048, 2.969, 11.954], [-6.16, 5.13, 12.166], [-0.019, 0.022, 12.314], [-4.079, 0.024, 12.31], [-2.048, 0.67, 12.566], [-6.163, 2.771, 12.65], [-3.627, 3.985, 13.447], [-0.47, 3.987, 13.464], [-4.576, 1.179, 14.114], [-7.734, 1.182, 14.12], [-2.036, 5.673, 14.959], [-6.152, 3.381, 15.024], [-0.047, 2.907, 15.329], [-4.038, 2.908, 15.298], [-2.046, 2.259, 15.432], [-6.146, 5.694, 15.436], [-3.894, 4.838, 16.179], [-0.169, 4.854, 16.193], [-4.054, 7.693, 18.143], [-8.145, 4.894, 18.102], [-5.978, 6.279, 18.525], [-10.077, 3.328, 18.457], [-3.998, 4.794, 18.095], [-8.094, 7.605, 18.129], [-6.119, 3.343, 18.187], [-10.228, 6.33, 18.325], [-5.849, 4.718, 20.421], [-9.945, 7.612, 20.503], [-7.966, 3.409, 20.247], [-3.866, 6.232, 20.297], [-5.853, 7.788, 20.488], [-9.948, 4.882, 20.44], [-7.843, 6.235, 20.373], [-3.732, 3.403, 20.336], [-7.406, 7.679, 22.526], [-11.515, 4.82, 22.526], [-5.351, 3.391, 22.526], [-9.46, 6.25, 22.526], [-7.406, 4.82, 22.526], [-11.515, 7.679, 22.526], [-5.351, 6.25, 22.526], [-9.46, 3.391, 22.526], [-4.666, 7.679, 24.672], [-8.776, 4.82, 24.672], [-6.721, 6.25, 24.672], [-10.83, 3.391, 24.672], [-4.666, 4.82, 24.672], [-8.776, 7.679, 24.672], [-6.721, 3.391, 24.672], [-10.83, 6.25, 24.672]]}, "run_times": ["search of a film's placings with PET-MAD (72 atoms): 70 s on 16 vCPUs (AMD EPYC).", "r²SCAN+rVV10 relaxation of a slab, 5 runs (32 to 72 atoms): 55 to 238 s each on 16 vCPUs (AMD EPYC, Intel Xeon).", "r²SCAN+rVV10 levels of a slab (72 atoms): 75 s on 16 vCPUs (AMD EPYC)."]}